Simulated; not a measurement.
{"material": "amorphous SiO₂/largely crystalline HfO₂ with an oxide layer of 50% Ce and 50% Nb", "family": "dipole layers between amorphous silica and largely crystalline hafnia", "design": {"dopant": "Nb", "codopant": "Ce", "share": 50}, "added_cations_1e14_per_cm2": {"Ce": 3.63, "Nb": 3.63}, "method": "Learned potentials made this structure. NEP89 quenched the two films, and PET-MAD relaxed them, and then, with every mass set to 25 u, melted the middle of the stack at 5000 K, held it at 3200 K for 4.5 ps, cooled it to 1400 K in 9 ps and then to 100 K, and relaxed it. r²SCAN at 500 eV (PAW, Γ point, dipole correction) then relaxed it for up to 12 steps, towards 0.12 eV/Å. Atoms tagged 0 stayed where the potentials put them, and those tagged 2 moved as one body. The undoped stacks' and crystalline oxides' values were calculated beforehand in the DFT code, with the same PAW files. A threshold shift is the vacuum step of a blank, which is the same stack with a layer of HfO₂, less this stack's.", "check_against_measurements": "This method missed its check: for six elements, differences between mean shifts were 0.32 V off, where 0.25 was allowed and predicting no change gives 0.44. That supports a large change's direction, and not its size. The other quantities are unchecked. No measured shift was compared for Ce. No measured shift was compared for Nb.", "limits": "There is no silicon channel, gate metal or fixed charge, and the layer was put at the interface by hand. The potentials have no explicit long-range electrostatics. PET-MAD's energies favour large dipoles more than r²SCAN's do, so it probably exaggerates differences between layers. The slab's free faces can set its gap. The melt's height is fixed by an assumed volume for each oxide, which the added thickness mostly repeats.", "note": "This is one small glass. Its step scatters from glass to glass by 0.6 to 1.2 V, depending on the layer, so only the mean of many is a prediction. A state's shares are as the DFT code divides it among the atoms, and another division would give other shares.", "zero_of_the_shifts": "The blank only adds HfO₂ to HfO₂, which should shift nothing, yet its vacuum step lies 0.26 ± 0.05 V from that of the stack with no layer, for an unknown cause. So the zero of these shifts is unsure by about that much, and those from the blank were mostly more negative than the measured ones.", "threshold_shift_of_all_cells_V": {"mean": -0.477, "standard_error": 0.052, "cells": 123, "mean_from_the_stack_with_no_layer": -0.204}, "r2SCAN": {"vacuum_step_hafnia_less_silica_eV": -1.003, "slab_gap_eV": 1.145, "highest_filled_state_shares": {"O": 0.95, "Si": 0.0, "Hf": 0.04, "Nb": 0.0, "Ce": 0.01}, "lowest_empty_state_shares": {"O": 0.04, "Si": 0.0, "Hf": 0.0, "Nb": 0.0, "Ce": 0.96}, "threshold_shift_V": -0.921, "largest_force_left_eV_per_angstrom": 0.098, "dopants": {"Ce": {"effective_coordination_number": 4.98, "oxygen_bond_angstrom": 2.226, "share_of_its_oxygens_on_Si": 0.4, "share_of_its_oxygens_on_Hf": 0.55}, "Nb": {"effective_coordination_number": 4.47, "oxygen_bond_angstrom": 1.901, "share_of_its_oxygens_on_Si": 0.26, "share_of_its_oxygens_on_Hf": 0.58}}, "Si_O_Si_bridges": 40, "oxygens_on_one_Si": 17, "O_O_bonds": 0}, "structure_from_the_learned_potentials": {"cell_angstrom": [10.5, 10.5, 30.0], "elements": "O O O O O Si O Si O O O O Si O Si O Si O Si O O O O Si O Si Si Si O Si O O O Si O Si Si O Si Si O O Si O O Si O Si O O O O O O O Si Si O O O O Si O O O O O O Si O O Si O O O O Hf O Hf Hf Hf Hf O O O O O O O Hf O O O O O O Hf O Hf Hf O O O O O O Hf O O O O Hf O Hf O O O Hf O Hf O O O O Hf O O O O O Hf Hf Hf O O Hf Hf O O Hf O Hf Hf Hf O O Nb O Ce O O Ce O O O O O O Ce Ce O O Nb O Nb O O O Nb O", "tags": "11101000101010011001111111101001000111111101001000110011101000000100001011211122222121222121112122121111212211212121222222112212221211111211211211111111111111111111111111", "positions_angstrom": [[5.546, 1.2, 17.021], [5.077, 6.654, 10.368], [6.42, 4.773, 11.449], [7.817, 4.798, 8.172], [8.739, 5.613, 12.438], [1.522, 1.25, 6.422], [5.402, 3.393, 7.916], [4.64, 0.647, 6.553], [4.258, 8.37, 14.861], [2.52, 8.545, 5.602], [4.094, 4.321, 10.004], [1.077, 5.396, 6.902], [4.562, 0.177, 9.589], [9.558, 6.74, 8.134], [8.636, 4.002, 7.016], [9.393, 1.029, 9.514], [4.264, 7.984, 10.726], [3.071, 0.876, 6.308], [10.462, 2.067, 8.775], [2.758, 7.786, 10.104], [9.912, 8.376, 13.782], [7.733, 6.666, 10.201], [3.453, 0.273, 15.876], [10.156, 5.524, 11.614], [8.596, 1.457, 17.061], [0.184, 8.575, 12.338], [4.094, 1.826, 16.289], [1.106, 8.886, 6.319], [6.573, 7.038, 12.793], [4.436, 5.568, 5.92], [0.708, 10.421, 5.859], [0.721, 2.737, 10.052], [4.964, 9.688, 5.919], [10.241, 6.297, 6.714], [1.336, 2.779, 5.816], [6.059, 0.946, 11.935], [5.767, 7.689, 18.094], [7.515, 0.368, 11.389], [4.883, 5.213, 11.078], [9.103, 0.544, 11.066], [3.953, 8.074, 12.298], [9.734, 5.124, 10.084], [2.011, 4.146, 6.448], [9.82, 9.602, 11.38], [1.316, 8.785, 7.946], [4.153, 4.334, 8.4], [1.891, 1.895, 12.397], [5.995, 3.208, 6.391], [0.04, 7.7, 5.936], [4.352, 5.691, 7.541], [0.3, 7.036, 11.721], [7.534, 0.385, 14.843], [7.597, 3.036, 6.285], [9.241, 5.176, 6.047], [2.971, 10.288, 9.445], [0.665, 2.658, 11.679], [7.387, 6.088, 11.708], [9.753, 3.099, 7.757], [5.127, 1.293, 10.604], [5.626, 4.54, 5.526], [3.855, 8.33, 7.84], [4.02, 8.399, 6.211], [4.667, 7.1, 5.475], [5.421, 1.825, 5.787], [1.115, 1.322, 7.967], [5.127, 9.231, 10.158], [2.792, 3.655, 7.802], [5.012, 0.698, 8.137], [2.661, 8.774, 8.863], [3.067, 4.83, 5.406], [9.959, 6.108, 16.584], [8.626, 5.834, 9.102], [0.727, 8.296, 18.737], [5.742, 0.393, 20.874], [2.264, 2.061, 24.592], [4.664, 3.451, 16.433], [4.103, 9.349, 20.56], [10.445, 3.243, 18.41], [7.514, 8.458, 24.165], [2.262, 5.872, 23.07], [0.514, 8.459, 24.168], [0.514, 3.208, 24.167], [7.514, 6.985, 22.777], [9.255, 0.392, 20.813], [0.513, 9.71, 22.583], [5.639, 6.287, 17.38], [0.514, 1.737, 22.778], [5.765, 7.313, 24.591], [0.514, 4.46, 22.585], [3.891, 4.334, 20.514], [9.262, 9.752, 24.539], [7.15, 7.925, 18.891], [7.427, 0.101, 18.876], [9.267, 8.396, 20.411], [9.263, 2.061, 24.591], [9.288, 3.103, 20.63], [4.014, 8.458, 24.168], [7.513, 1.736, 22.777], [3.556, 8.942, 16.674], [5.763, 5.872, 23.069], [2.026, 4.596, 16.438], [2.323, 0.38, 20.921], [3.828, 0.086, 18.87], [4.303, 8.051, 18.842], [2.263, 7.312, 24.594], [4.3, 2.549, 19.761], [5.763, 0.623, 23.067], [9.264, 7.311, 24.593], [5.745, 5.13, 20.816], [8.172, 5.305, 18.679], [4.012, 4.458, 22.586], [0.498, 9.542, 20.388], [7.513, 9.709, 22.582], [2.266, 6.934, 19.129], [4.012, 9.708, 22.584], [3.548, 5.255, 18.816], [2.261, 9.753, 24.542], [2.263, 0.623, 23.068], [0.514, 6.986, 22.778], [9.264, 0.623, 23.066], [5.764, 2.062, 24.592], [5.763, 4.504, 24.544], [5.761, 8.36, 20.994], [9.308, 5.654, 20.963], [7.514, 3.208, 24.168], [4.014, 1.736, 22.778], [1.559, 9.014, 15.948], [4.013, 6.985, 22.781], [7.511, 4.459, 22.584], [2.261, 4.503, 24.544], [0.374, 4.348, 20.401], [9.264, 5.872, 23.069], [7.661, 4.459, 20.377], [0.493, 4.238, 12.168], [10.154, 3.459, 15.451], [7.446, 9.308, 20.522], [7.34, 10.387, 16.713], [9.263, 4.501, 24.541], [2.326, 8.334, 20.632], [5.725, 1.383, 19.08], [5.764, 9.754, 24.541], [9.116, 1.71, 19.103], [3.944, 5.281, 16.843], [4.014, 3.208, 24.169], [2.869, 2.04, 17.476], [10.482, 0.509, 14.833], [0.273, 4.464, 16.878], [4.65, 5.75, 14.931], [9.286, 7.053, 18.493], [1.579, 9.317, 12.707], [5.005, 0.055, 12.804], [5.48, 3.66, 14.096], [7.287, 3.666, 14.922], [9.749, 1.771, 12.025], [4.216, 5.378, 12.535], [0.623, 0.663, 18.995], [3.996, 2.121, 14.592], [2.821, 7.081, 17.1], [2.969, 0.288, 13.498], [8.747, 2.089, 14.677], [0.679, 5.648, 18.852], [7.19, 2.706, 19.358], [4.846, 7.096, 13.648], [2.237, 5.613, 20.943], [2.376, 1.508, 19.219], [1.992, 3.058, 20.297], [8.954, 9.05, 16.688], [6.461, 2.254, 12.781], [10.353, 9.292, 15.385], [5.717, 8.942, 16.995]]}, "structure_after_r2SCAN": {"cell_angstrom": [10.5, 10.5, 30.0], "elements": "O O O O O Si O Si O O O O Si O Si O Si O Si O O O O Si O Si Si Si O Si O O O Si O Si Si O Si Si O O Si O O Si O Si O O O O O O O Si Si O O O O Si O O O O O O Si O O Si O O O O Hf O Hf Hf Hf Hf O O O O O O O Hf O O O O O O Hf O Hf Hf O O O O O O Hf O O O O Hf O Hf O O O Hf O Hf O O O O Hf O O O O O Hf Hf Hf O O Hf Hf O O Hf O Hf Hf Hf O O Nb O Ce O O Ce O O O O O O Ce Ce O O Nb O Nb O O O Nb O", "tags": "11101000101010011001111111101001000111111101001000110011101000000100001011211122222121222121112122121111212211212121222222112212221211111211211211111111111111111111111111", "positions_angstrom": [[5.583, 1.171, 16.953], [5.104, 6.634, 10.323], [6.466, 4.761, 11.403], [7.817, 4.798, 8.172], [8.776, 5.585, 12.428], [1.522, 1.25, 6.422], [5.402, 3.393, 7.916], [4.64, 0.647, 6.553], [4.281, 8.357, 14.827], [2.52, 8.545, 5.602], [4.109, 4.306, 10.006], [1.077, 5.396, 6.902], [4.578, 0.161, 9.585], [9.558, 6.74, 8.134], [8.636, 4.002, 7.016], [9.394, 1.02, 9.495], [4.287, 7.958, 10.69], [3.071, 0.876, 6.308], [10.462, 2.067, 8.775], [2.774, 7.765, 10.084], [9.927, 8.347, 13.712], [7.764, 6.68, 10.209], [3.46, 0.247, 15.832], [10.182, 5.485, 11.591], [8.643, 1.419, 16.983], [0.215, 8.532, 12.28], [4.133, 1.796, 16.241], [1.106, 8.886, 6.319], [6.614, 7.008, 12.794], [4.436, 5.568, 5.92], [0.708, 10.421, 5.859], [0.741, 2.712, 10.048], [4.964, 9.688, 5.919], [10.241, 6.297, 6.714], [1.336, 2.779, 5.816], [6.109, 0.927, 11.927], [5.821, 7.665, 18.052], [7.553, 0.323, 11.387], [4.927, 5.204, 11.053], [9.133, 0.5, 11.038], [4.006, 8.057, 12.265], [9.733, 5.095, 10.067], [2.011, 4.146, 6.448], [9.852, 9.552, 11.308], [1.316, 8.785, 7.946], [4.153, 4.334, 8.4], [1.912, 1.862, 12.391], [5.995, 3.208, 6.391], [0.04, 7.7, 5.936], [4.352, 5.691, 7.541], [0.345, 6.988, 11.679], [7.568, 0.327, 14.79], [7.597, 3.036, 6.285], [9.241, 5.176, 6.047], [2.981, 10.282, 9.457], [0.686, 2.616, 11.67], [7.426, 6.072, 11.704], [9.753, 3.099, 7.757], [5.161, 1.264, 10.605], [5.626, 4.54, 5.526], [3.855, 8.33, 7.84], [4.02, 8.399, 6.211], [4.667, 7.1, 5.475], [5.421, 1.825, 5.787], [1.115, 1.322, 7.967], [5.145, 9.209, 10.12], [2.792, 3.655, 7.802], [5.012, 0.698, 8.137], [2.661, 8.774, 8.863], [3.067, 4.83, 5.406], [10.006, 6.086, 16.524], [8.626, 5.834, 9.102], [0.792, 8.296, 18.677], [5.784, 0.387, 20.802], [2.31, 2.066, 24.526], [4.706, 3.428, 16.376], [4.156, 9.337, 20.505], [10.492, 3.225, 18.332], [7.56, 8.464, 24.099], [2.308, 5.877, 23.004], [0.559, 8.465, 24.102], [0.56, 3.213, 24.102], [7.56, 6.99, 22.711], [9.3, 0.393, 20.74], [0.559, 9.715, 22.517], [5.69, 6.26, 17.346], [0.56, 1.742, 22.712], [5.81, 7.318, 24.526], [0.56, 4.465, 22.519], [3.934, 4.316, 20.456], [9.307, 9.758, 24.473], [7.203, 7.931, 18.834], [7.47, 0.096, 18.807], [9.322, 8.398, 20.349], [9.308, 2.066, 24.525], [9.338, 3.095, 20.559], [4.06, 8.463, 24.103], [7.558, 1.741, 22.711], [3.602, 8.923, 16.665], [5.809, 5.877, 23.004], [2.089, 4.597, 16.351], [2.38, 0.386, 20.852], [3.86, 0.068, 18.798], [4.363, 8.035, 18.801], [2.309, 7.317, 24.528], [4.347, 2.538, 19.693], [5.808, 0.628, 23.001], [9.309, 7.316, 24.527], [5.787, 5.108, 20.748], [8.191, 5.29, 18.614], [4.057, 4.463, 22.52], [0.547, 9.529, 20.324], [7.559, 9.714, 22.516], [2.309, 6.921, 19.089], [4.057, 9.713, 22.518], [3.594, 5.238, 18.765], [2.307, 9.758, 24.476], [2.308, 0.628, 23.002], [0.56, 6.991, 22.712], [9.309, 0.629, 23.0], [5.809, 2.068, 24.526], [5.808, 4.509, 24.478], [5.816, 8.357, 20.945], [9.354, 5.65, 20.883], [7.559, 3.213, 24.102], [4.059, 1.741, 22.713], [1.617, 8.948, 15.837], [4.059, 6.99, 22.715], [7.557, 4.464, 22.518], [2.306, 4.508, 24.479], [0.415, 4.347, 20.34], [9.31, 5.878, 23.003], [7.697, 4.444, 20.308], [0.5, 4.19, 12.155], [10.231, 3.421, 15.394], [7.497, 9.308, 20.462], [7.392, 10.333, 16.658], [9.309, 4.507, 24.475], [2.376, 8.329, 20.589], [5.774, 1.377, 19.014], [5.81, 9.759, 24.475], [9.161, 1.706, 19.038], [3.991, 5.265, 16.802], [4.059, 3.213, 24.103], [2.903, 2.037, 17.412], [10.534, 0.452, 14.799], [0.34, 4.453, 16.809], [4.72, 5.718, 14.899], [9.329, 7.032, 18.438], [1.606, 9.281, 12.639], [5.063, 0.045, 12.812], [5.524, 3.634, 14.08], [7.315, 3.599, 14.932], [9.787, 1.71, 12.009], [4.272, 5.371, 12.514], [0.674, 0.646, 18.931], [4.034, 2.077, 14.55], [2.881, 7.071, 17.059], [3.002, 0.244, 13.494], [8.804, 2.044, 14.652], [0.735, 5.627, 18.774], [7.236, 2.696, 19.288], [4.88, 7.083, 13.629], [2.277, 5.609, 20.878], [2.414, 1.502, 19.157], [2.035, 3.056, 20.231], [9.004, 9.004, 16.644], [6.518, 2.258, 12.734], [10.398, 9.232, 15.329], [5.762, 8.908, 16.938]]}, "run_times": ["melt and quench of 2 cells with the learned potential PET-MAD, 64 runs (170 atoms): 2,594 to 6,460 s each on 4 vCPUs (AMD EPYC, Intel Xeon).", "r²SCAN relaxation, 128 runs (170 atoms): 470 to 13,228 s each on 16 vCPUs (AMD EPYC, Intel Xeon).", "HSE06 single point, 4 runs (170 atoms): 803 to 1,091 s each on 16 vCPUs (AMD EPYC)."]}